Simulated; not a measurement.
{"formula": "DyFeGe2O7", "space_group": "C2/m", "property": "relaxed structure and formation energy", "method": {"name": "r²SCAN+U (U = 2.5 eV on Fe)", "program": "our DFT code", "known_error": "On oxides and halides with a U in our tests, it missed measured formation enthalpies by 0.03 eV per atom and volumes by 1% on average. Its competing phases and elements may have used any of our builds. Put on one zero, their energies agreed within 0.13 meV per atom in nine of ten, but about one magnetic run in fifty ended in another state."}, "notes": ["A learned potential took the relaxation's first steps, and DFT finished it. No distortion of lower symmetry was looked for, except any that an order of spins or orbitals brings, so the crystal may be unstable against one.", "The hull is built from a list of measured and predicted phases of these elements, in the same method. Most of those were relaxed by a learned potential and then loosely by DFT, which in a few left the potential's cell as it was.", "The energies of the metals with a U, and of O₂, F₂ and Cl₂, each have a shift that is fitted to measured formation enthalpies.", "A label such as Ge1 counts that element's sites, in the structure's order.", "Dy is calculated as trivalent, with its 4f electrons held in the core, so their moment and levels are left out. Its PAW file is pslibrary's, regenerated with an added f projector that was set by agreement with VASP.", "Holding 4f in the core leaves false steps in formation energy from one lanthanide to the next. In our tests against measurement, and relative to La₂O₃, the sesquioxides in plain r²SCAN are bound too weakly by 0.4 eV for each Pr, 0.25 for Nd and 0.1 for Sm, and too strongly by up to 0.1 for Tb to Er and 0.2 for Tm. Gd's and Lu's, with 4f in the valence, are 0.15 and 0.2 too weak on that scale. The steps are smaller in alloys. The energy above the hull mostly cancels these steps. A frozen 4f shell overstates the lanthanides' contraction. In our r²SCAN tests against measured cells, insulators' volumes were typically 2% too large with Pr or Nd and 1 to 2% too small with Dy to Tm, against 0.5% too large with Y, La or Lu.", "Its gap is called direct or indirect in the zone of the magnetic cell, which is twice as large as the crystal's primitive cell and folds its bands.", "In our tests on oxides, the gap in r²SCAN with a U missed measured ones by 0.5 eV on average, and was about as often too wide as too narrow.", "r²SCAN+U can choose the wrong magnetic order, or give one to a crystal that really has none."], "caution": "Some of these results are doubtful; see the notes after them.", "values": {"formation_energy_eV_per_atom": -2.369, "energy_above_hull_meV_per_atom": 25, "band_gap_eV": 3.05, "gap_is_direct": false, "least_direct_gap_eV": 3.08, "density_g_per_cm3": 5.81, "volume_Å3_per_atom": 12.35, "magnetic_order_without_4f_moments": "antiferromagnetic", "kind_of_order_is_decided_in_this_method": true, "net_moment_without_4f_moments_μB_per_formula_unit": 0.0, "dimensions_of_bonding": 3, "is_polar": false, "nearest_neighbours_Å": {"Ge–O": 1.72, "Fe–O": 1.97, "Dy–O": 2.22}, "neighbours": {"Dy": "8 O (6 at 2.22 to 2.42 and 2 at 3.03 Å)", "Fe": "6 O (2 at 1.97, 2 at 2.00 and 2 at 2.14 Å) [FeO₆ octahedron, angles 77 to 108°]", "Ge1": "4 O (2 at 1.76, 1 at 1.77 and 1 at 1.78 Å) [GeO₄ tetrahedron, angles 97 to 114°]", "Ge2": "5 O (4 at 1.72 to 1.81 and 1 at 2.40 Å)", "O1": "1 Ge at 1.72 Å and 2 Dy at 2.23 Å", "O2": "2 Ge at 1.78 and 1.81 Å (144° apart) and 2 Dy at 3.03 Å", "O3": "2 Ge at 1.77 and 2.40 Å and 2 Fe at 2.14 Å", "O4 and O5": "1 Ge at 1.75 to 1.76 Å, 1 Fe at 1.97 to 2.00 Å (Ge–O–Fe 116 to 135°) and 1 Dy at 2.22 to 2.42 Å"}, "shortest_distances_of_other_pairs_Å": {"Fe–Ge": 3.16, "Fe–Fe": 3.35, "Ge–Ge": 3.41, "Dy–Ge": 3.44, "Dy–Fe": 3.44, "Dy–Dy": 3.6}, "lowest_mixture_of_other_formulas": [{"formula": "Dy2Ge2O7", "space_group": "Fd-3m", "share_of_atoms": 0.5, "formation_energy_eV_per_atom": -2.968, "structure_is_from": "the Materials Project"}, {"formula": "GeO2", "space_group": "P4_2/mnm", "share_of_atoms": 0.273, "formation_energy_eV_per_atom": -1.917, "structure_is_from": "the Materials Project"}, {"formula": "Fe2O3", "space_group": "R-3c", "share_of_atoms": 0.227, "formation_energy_eV_per_atom": -1.703, "structure_is_from": "the Materials Project"}], "energy_above_that_mixture_meV_per_atom": 25}, "measured": ["Measured on DyFeGe2O7 (P21/m): volume 12.25 Å³/atom (diffraction)."], "structure": {"cell": {"a": 10.765, "b": 8.5, "c": 6.708, "beta": 117.71}, "sites": [["Dy", "4g", 0, 0.2116, 0], ["Fe", "4h", 0, 0.3028, 0.5], ["Ge", "4i", 0.2212, 0, 0.5154], ["Ge", "4i", 0.3002, 0, 0.0705], ["O", "4i", 0.1301, 0, 0.0309], ["O", "4i", 0.3166, 0, 0.8142], ["O", "4i", 0.3686, 0, 0.4656], ["O", "8j", 0.1124, 0.1651, 0.4024], ["O", "8j", 0.1128, 0.3213, 0.8298]], "relaxed_in": "r²SCAN+U (U = 2.5 eV on Fe)", "before_relaxation": {"source": "a calculated one from the Materials Project", "space_group": "P2_1/m", "cell": {"a": 6.742, "b": 8.681, "c": 9.819, "beta": 100.6}, "sites": [["Dy", "4f", 0.2499, 0.0426, 0.2474], ["Fe", "4f", 0.2514, 0.0551, 0.7486], ["Ge", "2e", 0.0226, 0.25, 0.946], ["Ge", "2e", 0.4795, 0.25, 0.5502], ["Ge", "2e", 0.5482, 0.25, 0.0306], ["Ge", "2e", 0.9539, 0.25, 0.4667], ["O", "2e", 0.1565, 0.25, 0.116], ["O", "2e", 0.1567, 0.25, 0.6139], ["O", "2e", 0.349, 0.25, 0.3792], ["O", "2e", 0.3491, 0.25, 0.881], ["O", "2e", 0.7494, 0.25, 0.9342], ["O", "2e", 0.753, 0.25, 0.5617], ["O", "4f", 0.0324, 0.0727, 0.8594], ["O", "4f", 0.0403, 0.5857, 0.6411], ["O", "4f", 0.4578, 0.5854, 0.8618], ["O", "4f", 0.4723, 0.0733, 0.64]]}}, "notes_on_the_results": {"notes": ["In a separate calculation of its elastic constants at 0 K, a strain lowered the structure's energy, so it came out mechanically unstable. These values are for it undistorted.", "The crystal's relaxation began in space group P2_1/m with 44 atoms in the primitive cell, and ended within 0.03 Å of the higher symmetry of space group C2/m.", "Through its 8 O, Dy shares edges with 2 Dy, 2 Fe and 2 Ge, and corners with 6 Ge. Through its 6 O, Fe shares edges with 2 Dy, 1 Fe and 2 Ge, and corners with 4 Ge. Through its 4 O, Ge1 shares corners with 4 Dy, 4 Fe and 2 Ge (Ge–O–Ge 112 to 144°). Through its 5 O, Ge2 shares edges with 2 Dy and 2 Fe, and corners with 2 Dy and 2 Ge (Ge–O–Ge 112 to 144°).", "The formation energy is relative to hcp Dy (taken without spin, though weak 5d moments would lower that metal by about 20 meV per atom in r²SCAN with 4f frozen), Fe's fitted energy, diamond Ge and O₂'s fitted energy.", "No other structure of this formula was found to lie lower.", "Occupations of the d shells' natural orbitals, out of 1 for each spin, with U = 2.5 eV on Fe: Fe, majority 1.00 × 3, 0.99 × 2 and minority 0.25, 0.23, 0.09, 0.08 × 2."]}, "run_times": {"relaxation_and_ground_state": ["The learned potential PET-OMat, first guess at the structure, which DFT may not use (44 atoms): 15 s on 4 vCPUs (AMD EPYC).", "Our DFT code, r²SCAN+U single point, 23 runs: from 10 s (44 atoms, 24 k-points, light settings) to 36 s (88 atoms, 12 k-points, spin-polarised, light settings) on 16 vCPUs (AMD EPYC), summing to 9.3 min.", "Our DFT code, r²SCAN+U relaxation, 4 runs (spin-polarised): from 39 s (44 atoms, 72 k-points, 2 steps) to 2.1 min (88 atoms, 12 k-points, 7 steps) on 16 vCPUs (AMD EPYC), summing to 5.5 min.", "Our DFT code, r²SCAN+U single point with band energies, 3 runs (44 atoms, 75 k-points, spin-polarised): from 40 s (bands at 17 k-points) to 72 s (bands at 53 k-points) on 16 vCPUs (AMD EPYC), summing to 2.8 min.", "Together these used 4.7 vCPU-hours."]}}